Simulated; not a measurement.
{"formula": "C13H10N2O3", "space_group": "P-1", "property": "relaxed structure and formation energy", "method": {"name": "r²SCAN+rVV10", "program": "dft", "known_error": "On molecular and organic crystals with hydrogen in our tests, none with a Hubbard U, it put 14 formation energies 0.1 eV per atom below their measured enthalpies, and made volumes 5% too small, on average. Its competing phases and elements may have used any of our builds. Put on one zero, their energies agreed within 0.13 meV per atom in nine of ten, but about one magnetic run in fifty ended in another state."}, "notes": ["The hull is built from a list of measured and predicted phases of these elements, in the same method. Most of those were relaxed by a learned potential and then loosely by DFT, which in a few left the potential's cell as it was.", "The formation energy leaves out zero-point energy, which matters with so much hydrogen, and in our tests those of compounds rich in N–H bonds lay 0.06 to 0.19 eV per atom below their measured enthalpies.", "The cohesive energy is relative to free atoms, and not to free molecules.", "An organic compound can lie far above the hull and still keep, since its bonds change only over high barriers.", "The groups are judged by their atoms' distances, and leave out bonds to metals.", "A label such as C1 counts that element's sites, in the structure's order.", "The formation energy is relative to graphite, H₂ molecules, O₂ molecules and N₂ molecules.", "Our list of phases has no other structure of this formula, so none was compared."], "caution": "Some of these results are doubtful; see the notes after them.", "values": {"formation_energy_eV_per_atom": -0.12, "energy_above_hull_meV_per_atom": 308, "cohesive_energy_eV_per_atom": 5.18, "band_gap_eV": 1.93, "gap_is_direct": true, "least_direct_gap_eV": 1.93, "density_g_per_cm3": 1.52, "volume_Å3_per_atom": 9.42, "magnetic_order": "none", "covalent_groups_of_non_metals_per_formula_unit": {"C13H10N2O3": 1}, "dimensions_of_bonding": 0, "is_polar": false, "nearest_neighbours_Å": {"H–N": 1.01, "C–H": 1.08, "C–N": 1.16, "C–O": 1.23, "C–C": 1.36}, "neighbours": {"C1, C4, C5, C9 and C11": "1 H at 1.08 to 1.09 Å and 2 C at 1.36 to 1.43 Å (C–C–C 106 to 130°)", "C2": "1 N at 1.16 Å and 1 C at 1.41 Å (N–C–C 174°)", "C3 and C13": "1 O at 1.37 Å and 2 C at 1.36 to 1.48 Å", "C6": "3 C (1 at 1.36, 1 at 1.41 and 1 at 1.50 Å)", "C7 and C8": "1 H at 1.08 Å, 1 C at 1.36 to 1.37 Å and 1 O at 1.35 to 1.36 Å (C–C–O 110 to 111°)", "C10": "1 O at 1.23 Å, 1 N at 1.35 Å and 1 C at 1.50 Å", "C12": "2 H at 1.09 Å (108° apart), 1 N at 1.45 Å and 1 C at 1.48 Å (N–C–C 114°)", "H1, H2, H3, H4, H6, H7, H8, H9 and H10": "1 C at 1.08 to 1.09 Å", "H5": "1 N at 1.01 Å, facing 1 N at 2.12 Å (N–H···N 145°)", "O1 and O2": "2 C at 1.35 to 1.37 Å (107° apart)", "O3": "1 C at 1.23 Å", "N1": "1 C at 1.16 Å", "N2": "1 H at 1.01 Å and 2 C at 1.35 and 1.45 Å (C–N–C 121°)"}, "lowest_mixture_of_other_formulas": [{"formula": "C", "share_of_atoms": 0.446}, {"formula": "(NH4)2CO3·H2O", "space_group": "Pnma", "share_of_atoms": 0.304, "formation_energy_eV_per_atom": -0.855, "structure_is_from": "OQMD"}, {"formula": "NH3·H2O", "space_group": "Pbca", "share_of_atoms": 0.25, "formation_energy_eV_per_atom": -0.675}], "energy_above_that_mixture_meV_per_atom": 308}, "structure": {"cell": {"a": 5.132, "b": 9.298, "c": 11.124, "alpha": 92.47, "beta": 92.69, "gamma": 94.84}, "sites": [["C", "2i", 0.0077, 0.2569, 0.0685], ["C", "2i", 0.0259, 0.0992, 0.6869], ["C", "2i", 0.0231, 0.2127, 0.9492], ["C", "2i", 0.1959, 0.6507, 0.9268], ["C", "2i", 0.1895, 0.1171, 0.8981], ["C", "2i", 0.1977, 0.0649, 0.7819], ["C", "2i", 0.2268, 0.4475, 0.6222], ["C", "2i", 0.2907, 0.6431, 0.043], ["C", "2i", 0.3754, 0.4568, 0.3135], ["C", "2i", 0.3985, 0.962, 0.7546], ["C", "2i", 0.4531, 0.4134, 0.6777], ["C", "2i", 0.4341, 0.2016, 0.3949], ["C", "2i", 0.4916, 0.6468, 0.6348], ["H", "2i", 0.0444, 0.387, 0.5942], ["H", "2i", 0.1325, 0.2218, 0.1404], ["H", "2i", 0.1778, 0.4428, 0.2752], ["H", "2i", 0.2675, 0.5974, 0.8483], ["H", "2i", 0.2441, 0.9216, 0.5795], ["H", "2i", 0.2408, 0.1686, 0.353], ["H", "2i", 0.3306, 0.0784, 0.9623], ["H", "2i", 0.4439, 0.5864, 0.0841], ["H", "2i", 0.422, 0.195, 0.4923], ["H", "2i", 0.4961, 0.3085, 0.7071], ["O", "2i", 0.1616, 0.7245, 0.1196], ["O", "2i", 0.247, 0.5896, 0.5954], ["O", "2i", 0.433, 0.0632, 0.1686], ["N", "2i", 0.103, 0.8795, 0.398], ["N", "2i", 0.3819, 0.8994, 0.6428]], "relaxed_in": "r²SCAN+rVV10", "before_relaxation": {"source": "a measured one from the Crystallography Open Database", "space_group": "P-1", "cell": {"a": 5.305, "b": 9.486, "c": 11.437, "alpha": 94.1, "beta": 93.8, "gamma": 93.6}, "sites": [["C", "2i", 0.0102, 0.2516, 0.0614], ["C", "2i", 0.0273, 0.0983, 0.688], ["C", "2i", 0.0269, 0.2094, 0.9464], ["C", "2i", 0.187, 0.656, 0.9335], ["C", "2i", 0.1902, 0.1137, 0.8948], ["C", "2i", 0.1976, 0.0624, 0.7819], ["C", "2i", 0.2295, 0.4536, 0.6246], ["C", "2i", 0.2777, 0.6476, 0.0445], ["C", "2i", 0.3914, 0.4515, 0.3156], ["C", "2i", 0.392, 0.9587, 0.7532], ["C", "2i", 0.4455, 0.4226, 0.6778], ["C", "2i", 0.4525, 0.2056, 0.395], ["C", "2i", 0.4787, 0.6476, 0.6341], ["H", "2i", 0.069, 0.401, 0.599], ["H", "2i", 0.112, 0.221, 0.123], ["H", "2i", 0.224, 0.435, 0.284], ["H", "2i", 0.246, 0.609, 0.866], ["H", "2i", 0.2539, 0.9194, 0.5943], ["H", "2i", 0.285, 0.1766, 0.3589], ["H", "2i", 0.311, 0.083, 0.95], ["H", "2i", 0.409, 0.596, 0.084], ["H", "2i", 0.4444, 0.205, 0.4794], ["H", "2i", 0.487, 0.33, 0.705], ["O", "2i", 0.1514, 0.7283, 0.1211], ["O", "2i", 0.2422, 0.5916, 0.5964], ["O", "2i", 0.4445, 0.0675, 0.1727], ["N", "2i", 0.0977, 0.8801, 0.3931], ["N", "2i", 0.3725, 0.8973, 0.6432]]}}, "measured": ["Measured at an unlisted temperature: a = 5.305 Å, b = 9.486 Å, c = 11.437 Å, α = 94.10°, β = 93.80° and γ = 93.60° (Acta Crystallographica C, 1996; COD 2004825). The relaxed volume is 7.7% smaller. In the measured cell, the relaxed fractional coordinates put every atom but H within 0.11 Å of its measured place, and every H within 0.28 Å. A measured place of H is often rough, above all where it was found with X-rays, which hardly see H and put it too near the atom that it is bonded to."], "notes_on_the_results": {"notes": ["DFT reaches this structure both by itself and after a learned potential has taken the relaxation's first steps. No distortion of lower symmetry was looked for, except any that an order of spins or orbitals brings, so the crystal may be unstable against one.", "Its volume ends 8% smaller than in the measured structure from which it began. The calculation leaves out thermal and zero-point expansion.", "The strongest bonds, judged by their lengths, form separate C₁₃H₁₀O₃N₂ groups, and the shortest contact between those is H–N at 2.12 Å. Between atoms other than H it is N–N at 3.01 Å.", "No moments survive from a start with parallel spins.", "The band gap is direct, at the zone-boundary point k = (−0.5, 0.5, 0.5). The valence bands are as high at the zone-boundary point k = (0.5, −0.5, 0), to within 0.01 eV. Here k is in the reciprocal axes of the conventional cell.", "In our tests on crystals of molecules, so narrow a gap in r²SCAN+rVV10 was typically 25 to 40% narrower than HSE06's, which may itself be too narrow."]}, "run_times": {"relaxation_and_ground_state": ["The learned potential PET-MAD, first guess at the structure, which DFT may not use (56 atoms): 50 s on 4 vCPUs (AMD EPYC).", "r²SCAN+rVV10 single point, 2 runs (56 atoms, 16 k-points, spin-polarised): 9 to 25 s each on 16 vCPUs.", "r²SCAN+rVV10 relaxation, 4 runs (56 atoms): from 9 s (20 k-points, 2 steps) to 55 s (80 k-points, 2 steps) on 16 vCPUs, summing to 1.9 min.", "r²SCAN+rVV10 single point with band energies, 2 runs (56 atoms, 20 k-points): 9 s (bands at 29 k-points) and 42 s (bands at 81 k-points) on 16 vCPUs.", "Together these used 56 vCPU-minutes."]}}